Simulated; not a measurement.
{"formula": "AgInW2O8", "space_group": "P2/c", "property": "point defect", "of": {"defect": "Mg on In's site"}, "method": {"name": "HSE06 supercell at one k-point, with the atoms held where r²SCAN left them after a search in PBEsol, and corrected for its size", "program": "VASP 6.6.1, with our DFT code for the band gap and the permittivities, and pydefect 0.10.1 for the correction", "known_error": "Only two deep acceptors' levels were checked, which were 0.06 and 0.13 eV deeper than measured; it binds localised holes less deeply than our study in r²SCAN, by up to 2 eV in the widest gaps."}, "notes": ["Charges from +1 to −1 were calculated, in a supercell of 96 atoms whose images lie 11.6 Å apart. There, at one mean-value k-point, away from Γ, VASP relaxed eight defect structures with PBEsol, and then, with r²SCAN, the best at each charge that the defect held. A relaxation stops, often at its first step in the second functional, once it is predicted to gain under 4 meV more in the first or 8 meV in the second, and that gain is counted. One that runs out of steps may have up to 50 meV left. The size correction (after Kumagai and Oba) uses a static permittivity of 11.0 to 17.4 by axis.", "Only the nearest neighbours are listed, so longer bonds may be left out.", "In such a compound of W, HSE06's gap may be too wide as well as too narrow, and the levels' depths err with it.", "The remaining notes are on the crystal's structure and ground state.", "r²SCAN puts Cu's and Ag's filled d levels too high, so such a compound's gap is typically 0.8 to 1.5 eV too narrow, and can close."], "caution": "Some of these results are doubtful; see the notes after them.", "values": {"host_band_gap_eV": 3.52, "stable_charges": [0, -1], "further_charges_may_be_stable": true, "transition_levels": [{"charges": "0/-1", "above_valence_band_eV": null, "below_conduction_band_eV": null}]}, "structure": {"cell": {"a": 10.271, "b": 5.84, "c": 5.039, "beta": 90.84}, "sites": [["Ag", "2e", 0, 0.186, 0.25], ["In", "2f", 0.5, 0.1858, 0.25], ["W", "4g", 0.2597, 0.3223, 0.7549], ["O", "4g", 0.1476, 0.1319, 0.6197], ["O", "4g", 0.1714, 0.4051, 0.0622], ["O", "4g", 0.369, 0.3961, 0.4514], ["O", "4g", 0.3847, 0.1234, 0.8963]], "relaxed_in": "r²SCAN", "starting_structure": "a calculated one from the Materials Project"}, "ground_state": {"method": "r²SCAN", "program": "our DFT code", "energy_above_hull_meV_per_atom": 0, "magnetic_order": "none"}, "notes_on_the_results": {"notes": ["VASP then ran HSE06 on two of the defect's structures and on the perfect cell, with the atoms held. Those are the states that were stable in r²SCAN or might become so, and the hybrid hasn't tested any other charge. The valence-band top is the perfect cell's highest level, moved by r²SCAN's step from its k-point to the true top, and the gap of 3.5 eV is HSE06's by our DFT code. These values leave out spin–orbit coupling, which narrows the ground state's gap by 0.08 eV.", "As the Fermi level rises through the gap, the defect's charge goes from 0 to −1. (0/−1) isn't settled: at a charge of 0, the study in r²SCAN, with self-interaction taken out, traps its hole, and the hybrid binds it less than that study does, and by under 0.6 eV if at all, on a structure from that study. It isn't known whether the defect can turn positive.", "Counting from the valence-band top, the study from r²SCAN's energies, in the same gap, has (0/−1) at 0.67 eV. That study's energy at a charge of 0 isn't plain r²SCAN's, whose self-interaction tends to spread a carrier. The trapped hole's energy is taken from its orbital, as calculated in the same structure without that carrier.", "At a charge of −1, it has 6 O at 2.06 to 2.27 Å, where In had 6 O at 2.09 to 2.29 Å.", "With self-interaction taken out, the study in r²SCAN traps a hole 0.67 eV from the valence-band top, at a charge of 0. Methods can differ by half an eV or more on such a carrier, even on one structure.", "These further numbers aren't settled. A state at a charge of 0 isn't counted, since a carrier is bound less than in r²SCAN with its self-interaction taken out. If it is counted, then by HSE06's own states, at 0 and −1, (0/−1) lies 0.32 eV above the valence-band top. The energy of so spread a hole depends on the cell. At its one k-point, the perfect crystal's highest filled level lies 0.03 eV below the valence-band top, and the hole gains up to 0.11 eV by exchange with itself.", "No starting structure put a second hole into the first one's distortion, so a state with two may lie lower than any here, which would deepen its level or add one.", "Another form of this crystal is 3 meV per atom lower, so this one may be unstable to a distortion that this supercell can't hold."]}, "run_times": {"this_property": ["Our DFT code, r²SCAN single point (24 atoms, 36 k-points): 15 s on 4 vCPUs (AMD EPYC).", "Our DFT code, HSE06 single point with band energies (24 atoms, 36 k-points, bands at 6 k-points): 3.8 min on 16 vCPUs (AMD EPYC).", "Our DFT code, r²SCAN single point with band energies (24 atoms, 64 k-points, bands at 4 k-points): 21 s on 4 vCPUs (AMD EPYC).", "Our DFT code, r²SCAN DFPT Γ-point phonons, permittivity and Born charges with their ground state (24 atoms, 48 k-points, further k-points of its own for the field's response): 87 s on 16 vCPUs (AMD EPYC).", "pydefect, finite-size charge corrections, 14 runs: 2 to 3 s each on 4 vCPUs, summing to 34 s.", "Its runs, timed or not, include those on the perfect crystal, and the semilocal search for the defect's structures."]}}